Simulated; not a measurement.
{"formula": "C6H4Cl3N", "space_group": "P2_1", "property": "band gap", "method": {"name": "HSE06, without phonons or spin–orbit coupling, but for the values that name the coupling", "program": "dft", "known_error": "In our tests on crystals of molecules or rare-gas atoms, HSE06's gap was 2 to 4.6 eV narrower than our G₀W₀'s and 3.8 narrower than one measured band gap, though 0.3 above one edge of absorption."}, "notes": ["Coordinates of k are in the reciprocal axes of the conventional cell."], "values": {"band_gap_eV": 4.11, "gap_type": "indirect", "valence_top_at": "zone-boundary point k = (0.5, 0, −0.5)", "conduction_bottom_at": "zone-boundary point k = (0.5, 0.5, 0)", "least_direct_gap_eV": 4.24, "least_direct_gap_at": "zone-boundary point k = (0.5, 0.5, 0)", "band_gap_with_spin_orbit_eV": 4.11}, "structure": {"cell": {"a": 13.029, "b": 3.741, "c": 15.671, "beta": 111.34}, "sites": [["C", "2a", 0.1096, 0, 0.4194], ["C", "2a", 0.1352, 0.9508, 0.5126], ["C", "2a", 0.1467, 0.7455, 0.0163], ["C", "2a", 0.1782, 0.8035, 0.1098], ["C", "2a", 0.1839, 0.1589, 0.3864], ["C", "2a", 0.2187, 0.8398, 0.9733], ["C", "2a", 0.2367, 0.0675, 0.5726], ["C", "2a", 0.2799, 0.9517, 0.16], ["C", "2a", 0.2848, 0.2693, 0.4484], ["C", "2a", 0.3151, 0.234, 0.5437], ["C", "2a", 0.3221, 0.996, 0.02], ["C", "2a", 0.3495, 0.0442, 0.1145], ["H", "2a", 0.0681, 0.6254, 0.977], ["H", "2a", 0.0785, 0.8214, 0.5387], ["H", "2a", 0.1638, 0.1961, 0.3137], ["H", "2a", 0.3052, 0.9947, 0.2331], ["H", "2a", 0.3568, 0.1205, 0.9083], ["H", "2a", 0.4206, 0.3807, 0.6694], ["H", "2a", 0.452, 0.2662, 0.0073], ["H", "2a", 0.4557, 0.5267, 0.5815], ["N", "2a", 0.3938, 0.0793, 0.9764], ["N", "2a", 0.4159, 0.3395, 0.6044], ["Cl", "2a", 0.0166, 0.3547, 0.6571], ["Cl", "2a", 0.0888, 0.6853, 0.1644], ["Cl", "2a", 0.1802, 0.7574, 0.8572], ["Cl", "2a", 0.2693, 0.0006, 0.6891], ["Cl", "2a", 0.3798, 0.4576, 0.4075], ["Cl", "2a", 0.4778, 0.2242, 0.1772]], "relaxed_in": "r²SCAN+rVV10", "starting_structure": "a measured one from the Crystallography Open Database"}, "ground_state": {"method": "r²SCAN+rVV10", "program": "dft", "energy_above_hull_meV_per_atom": 221, "band_gap_eV": 3.32, "magnetic_order": "none"}, "notes_on_the_results": {"notes": ["Spin–orbit coupling doesn't change the gap in r²SCAN on this structure, and so is taken not to change HSE06's."]}, "run_times": {"this_property": ["HSE06 single point with band energies (56 atoms, 15 k-points, bands at 7 k-points): 34 s on 32 vCPUs (AMD EPYC).", "r²SCAN single point, 2 runs (56 atoms): 15 s (18 k-points) and 19 s (60 k-points) on 16 vCPUs.", "r²SCAN single point with band energies, 3 runs (56 atoms, 18 k-points): from 17 s (bands at 33 k-points) to 49 s (bands at 48 k-points) on 16 vCPUs, summing to 84 s.", "r²SCAN+SOC single point with band energies (56 atoms, 18 k-points, with a search for the band edges over many further k-points): 2.2 min on 16 vCPUs (AMD EPYC).", "Together these used 85 vCPU-minutes.", "Of these, the runs added for a study of the band edges with spin–orbit coupling (methods run: r²SCAN, r²SCAN+SOC) used 67 vCPU-minutes.", "A calculation may also rest on runs that weren't added for it."]}}